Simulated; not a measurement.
{"formula": "Sm2Be2GeO7", "space_group": "P-42_1m", "property": "lattice thermal conductivity", "of": {"temperature_K": 300}, "method": {"name": "the phonons' Boltzmann equation with three-phonon, four-phonon and isotope scattering, and wave-like tunnelling between branches, on forces from r²SCAN", "program": "Our DFT code, phono3py 4.13 and FourPhonon 1.3, with our own scripts for the force constants", "known_error": "In our test of r²SCAN near 300 K on 44 crystals that are bonded in three dimensions, it lay typically 13% above single crystals' measured values and 50% above polycrystals', and one in ten was off by a factor of 2."}, "notes": ["The conductivity is a mean over directions, for the perfect lattice as it is at 0 K, whether or not that survives to this temperature.", "The force constants were fitted to the forces in 58 randomly displaced supercells, with Born charges found by perturbation theory in our DFT code with r²SCAN.", "The strongest bonds set the cubic forces' share, which says little of a loosely held atom.", "The carriers' medians are weighted by the heat that each mode carries, and that of the free path needn't be the product of the other two. These medians follow whichever modes still carry the heat, so more scattering can raise them.", "Branches are counted from the lowest at each wavevector.", "The phonons' mesh has 225 wavevectors, and a listed mode's share of the heat is that of all its equivalent wavevectors together. The modes nearest Γ also stand for the longer waves that the mesh misses, so their shares, and those of the lowest frequencies, depend on the mesh.", "Tunnelling between branches is in the conductivity, and is left out of the shares of the heat and of the medians.", "The 4f levels of Sm, which scatter phonons and hold heat in a real crystal, are left out.", "Wavevectors q are in the reciprocal axes of the conventional cell.", "Our tests of these vibrations against measurement had no crystal with a partly filled 4f shell in the core.", "The remaining notes are on the crystal's structure and ground state.", "Sm is calculated as trivalent, with its 4f electrons held in the core, so their moment and levels are left out. Its PAW file is pslibrary's, regenerated with an added f projector that was set by agreement with VASP.", "Sm's empty 4f level may really lie below the conduction band, and narrow the gap.", "The gap in r²SCAN is usually too narrow, unless a real 4f level lies inside it."], "structure": {"cell": {"a": 7.504, "c": 4.849}, "sites": [["Sm", "4e", 0.1589, 0.6589, 0.4955], ["Be", "4e", 0.3659, 0.8659, 0.0434], ["Ge", "2a", 0, 0, 0], ["O", "2c", 0, 0.5, 0.8239], ["O", "4e", 0.358, 0.858, 0.7183], ["O", "8f", 0.0789, 0.1724, 0.7911]], "relaxed_in": "r²SCAN", "starting_structure": "a measured one from the Crystallography Open Database"}, "values": {"conductivity_W_per_m_K": 7.0, "conductivity_by_axis_W_per_m_K": {"a": 6.5, "b": 6.5, "c": 8.0}, "isotopically_pure_conductivity_W_per_m_K": 7.1, "conductivity_in_100_nm_grains_W_per_m_K": 3.7, "conductivity_by_axis_within_one_100_nm_grain_W_per_m_K": {"a": 3.8, "b": 3.8, "c": 3.5}, "frequency_below_which_heat_is_carried_in_100_nm_grains_cm-1": {"50%": 72, "90%": 255}, "percent_of_heat_by_the_lowest_three_branches_in_100_nm_grains": 71, "lattice_thermal_diffusivity_mm2_per_s": 2.8, "isochoric_heat_capacity_MJ_per_m3_K": 2.52, "heat_carriers": {"median_free_path_nm": 110, "median_speed_km_per_s": 3.5, "median_lifetime_ps": 24, "percent_of_heat_capacity_that_carries_half_the_heat": 0.37}, "frequency_below_which_heat_is_carried_cm-1": {"50%": 52, "90%": 129}, "percent_of_heat_by_frequency_cm-1": {"0 to 50": 33, "50 to 100": 53, "100 to 150": 6, "150 to 200": 1, "200 to 250": 1, "250 to 300": 1, "over 300": 4}, "percent_of_heat_by_branch": {"1": 24, "2": 32, "3": 29, "4": 1, "5": 0, "6": 0, "7 to 72": 13}, "modes_that_carry_the_most_heat": [{"branch": 3, "at": "q = (0, 0, 1/9)", "equivalent_wavevectors": 2, "frequency_cm-1": 50, "speed_km_per_s": 6.4, "lifetime_ps": 100, "percent_of_heat": 13.8}, {"branch": 1, "at": "q = (1/5, 0, 1/9)", "equivalent_wavevectors": 8, "frequency_cm-1": 43, "speed_km_per_s": 3.5, "lifetime_ps": 53, "percent_of_heat": 8.3}, {"branch": 2, "at": "q = (1/5, 0, 0)", "equivalent_wavevectors": 4, "frequency_cm-1": 35, "speed_km_per_s": 3.8, "lifetime_ps": 63, "percent_of_heat": 7.3}, {"branch": 2, "at": "q = (1/5, 0, 1/9)", "equivalent_wavevectors": 8, "frequency_cm-1": 44, "speed_km_per_s": 3.6, "lifetime_ps": 41, "percent_of_heat": 6.8}, {"branch": 3, "at": "q = (1/5, 0, 0)", "equivalent_wavevectors": 4, "frequency_cm-1": 59, "speed_km_per_s": 6.1, "lifetime_ps": 23, "percent_of_heat": 6.7}, {"branch": 2, "at": "q = (1/5, 1/5, 1/9)", "equivalent_wavevectors": 8, "frequency_cm-1": 54, "speed_km_per_s": 3.3, "lifetime_ps": 33, "percent_of_heat": 4.3}, {"branch": 1, "at": "q = (1/5, 0, 0)", "equivalent_wavevectors": 4, "frequency_cm-1": 32, "speed_km_per_s": 3.5, "lifetime_ps": 35, "percent_of_heat": 3.4}, {"branch": 3, "at": "q = (1/5, 0, 1/9)", "equivalent_wavevectors": 8, "frequency_cm-1": 73, "speed_km_per_s": 5.1, "lifetime_ps": 8.8, "percent_of_heat": 2.9}], "heat_capacity_weighted_anharmonic_linewidth_percent_of_frequency": 1.8, "cubic_forces_at_classical_thermal_displacements_percent_of_harmonic": 15, "four_phonon_percent_of_heat_carrying_phonons_scattering": 4, "tunnelling_percent_of_conductivity": 6}, "ground_state": {"method": "r²SCAN", "program": "our DFT code", "energy_above_hull_meV_per_atom": 0, "magnetic_order_without_4f_moments": "none"}, "notes_on_the_results": {"notes": ["The conductivity would be 4% higher without four-phonon scattering, and unchanged in the relaxation-time approximation.", "Our own correction for the longest sound waves, which phono3py's mesh samples poorly, gives 22% of the conductivity.", "The grains' walls are taken to scatter every phonon. The conductivity in grains includes 0.42 W/(m K) of tunnelling, which was calculated again with the walls' scattering added to the modes' widths. The values by axis within one grain include tunnelling.", "Tunnelling isn't calculated again for the mean values without four-phonon scattering and with one isotope of each element, but is held at 0.42 W/(m K).", "By the fitted force constants, the lowest optical mode at Γ is 95 cm⁻¹, moving the atoms mostly along c, with 84% of its kinetic energy on Sm and 11% on O; and the lowest mode of the waves that double the cell, at X, is 71 cm⁻¹, moving the atoms mostly along c, with 70% of its kinetic energy on Sm, 17% on O and 11% on Ge. A mode can be low because its atoms are heavy, so these shares needn't show which atom is held most loosely.", "A separate calculation of its harmonic spectrum, by frozen waves, found no imaginary mode at its own wavevectors."]}, "run_times": {"this_property": ["Drawing of randomly displaced supercells: 2 s on 4 vCPUs (Intel Xeon).", "Our DFT code, r²SCAN single point, 50 runs: from 8 s (72 atoms, 6 k-points) to 28 s (120 atoms, 2×2×2 k-mesh) on 16 vCPUs, summing to 11 min.", "Our DFT code, r²SCAN single point, 12 runs: from 16 s to 25 s (both of those: 72 atoms, 4 k-points) on 4 vCPUs (AMD EPYC), summing to 4.4 min.", "Our DFT code, r²SCAN DFPT permittivity and Born charges with their ground state (24 atoms, 45 k-points, 96-point k-mesh for the field's response in a reduced basis): 2.0 min on 16 vCPUs (Intel Xeon).", "phono3py and FourPhonon, phonon Boltzmann transport with three-phonon scattering and randomly sampled four-phonon processes, after a fit of force constants to given forces (24 atoms, 225 three-phonon q-points): 2.4 min on 16 vCPUs (AMD EPYC).", "Together these used 4.5 vCPU-hours."]}}